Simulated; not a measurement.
{"formula": "Ba2IBrF2", "space_group": "P4mm", "property": "spin–orbit splittings at the band edges", "method": {"name": "r²SCAN with spin–orbit coupling", "program": "dft", "known_error": "In our tests on 11 semiconductors with no atom heavier than tellurium, r²SCAN's split-off energies were typically 5% under the measured ones (in Carrier and Wei, arXiv:cond-mat/0403409), while its gaps are usually too narrow, and its spin splittings have had only one test against measurement (Sakano et al., arXiv:1205.3005)."}, "notes": ["The bands, and so the gap, were made self-consistent with spin–orbit coupling, with no atom moved.", "The remaining notes are on the crystal's structure and ground state.", "The gap of a halide in r²SCAN+rVV10 is typically 25 to 35% too narrow, by our tests.", "With spin–orbit coupling a gap in r²SCAN+rVV10 is usually too narrow, so it needn't be nearer the real one than the gap without."], "structure": {"cell": {"a": 4.556, "c": 7.802}, "sites": [["Ba", "1a", 0, 0, 0], ["Ba", "1b", 0.5, 0.5, 0.3538], ["I", "1a", 0, 0, 0.5435], ["Br", "1b", 0.5, 0.5, 0.8537], ["F", "2c", 0.5, 0, 0.1819]], "relaxed_in": "r²SCAN+rVV10", "starting_structure": "a calculated one from the Materials Project"}, "values": {"r²SCAN_gap_without_the_coupling_eV": 4.85, "r²SCAN_gap_with_the_coupling_eV": 4.55, "valence_top_at": "Γ", "conduction_bottom_at": "Γ", "valence_spin_splitting_meV": 0, "valence_spin_splitting_coefficient_α_eV_Å": "under 0.05", "conduction_spin_splitting_meV": 0, "conduction_spin_splitting_coefficient_α_eV_Å": "under 0.05"}, "ground_state": {"method": "r²SCAN+rVV10", "program": "dft", "energy_above_hull_meV_per_atom": 9, "magnetic_order": "none"}, "notes_on_the_results": {"notes": ["Without the coupling, the valence edge at Γ has three levels within 162 meV. With it, the second pair of levels there lies 153 meV lower than the first, and the third 929 meV lower. The closest fit to one threefold level has a split-off energy of 842 meV. That doesn't count as a value, since without the coupling another level lies 880 meV lower, and the coupling here may be strong enough to mingle the two.", "Without the coupling, the conduction edge isn't a threefold level that lies clear of the other bands, so it gets no split-off energy.", "Spins at the valence edge: the band's two branches lie within 1 meV of each other. Near Γ they have no splitting that is linear in k, or one with a coefficient under 0.05 eV Å.", "Spins at the conduction edge: the band's two branches lie within 1 meV of each other. Near Γ they have no splitting that is linear in k, or one with a coefficient under 0.05 eV Å."]}, "run_times": {"this_property": ["r²SCAN single point, 2 runs (6 atoms): 5 s (75 k-points) and 9 s (256 k-points) on 4 vCPUs (AMD EPYC).", "r²SCAN single point with band energies, 2 runs (6 atoms, 75 k-points): 9 s (bands at 12 k-points) and 13 s (bands at 63 k-points) on 4 vCPUs (Intel Xeon).", "r²SCAN+SOC single point with band energies (6 atoms, 75 k-points, with a search for the band edges over many further k-points): 15 s on 16 vCPUs (AMD EPYC).", "Together these used 6.4 vCPU-minutes."]}}